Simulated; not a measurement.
{"formula": "MoSe2", "space_group": "P6_3/mmc", "property": "point defect", "of": {"defect": "As on Se's site"}, "method": {"name": "r²SCAN+rVV10 supercell at one k-point, searched from several starting structures in PBEsol, corrected for its size, and set against HSE06's band edges, with the energies of the states that are stable or nearly so from a larger supercell of 114 atoms", "program": "VASP 6.6.1, with our DFT code for the band edges and the permittivity, and pydefect 0.10.1 for the correction", "known_error": "Twenty-four acceptors' levels were 0.26 eV from measured ones on average, and mostly too deep; formation energies were 0.5 eV off for Schottky and Frenkel pairs, nearly all in halides, and a like calculation of neutral oxygen vacancies was 0.8 eV off; those tests had no larger supercell, with which 21 acceptors' error fell from 0.22 to 0.16 eV."}, "notes": ["Charges from +1 to −1 were calculated, in a supercell of 54 atoms whose images lie 9.9 Å apart. There, at one mean-value k-point, away from Γ, VASP relaxed nine defect structures with PBEsol, and then, with r²SCAN+rVV10, the best at each charge that the defect held. A relaxation stops, often at its first step in the second functional, once it is predicted to gain under 4 meV more in the first or 8 meV in the second, and that gain is counted. One that runs out of steps may have up to 50 meV left. The size correction (after Kumagai and Oba) uses a static permittivity of 6.8 to 16.4 by axis.", "Only the nearest neighbours are listed, so longer bonds may be left out."], "caution": "Some of these results are doubtful; see the notes after them.", "structure": {"cell": {"a": 3.305, "c": 13.092}, "sites": [["Mo", "2c", "1/3", "2/3", 0.25], ["Se", "4f", "1/3", "2/3", 0.6234]], "relaxed_in": "r²SCAN+rVV10", "starting_structure": "a calculated one from the Materials Project"}, "values": {"host_band_gap_eV": 1.39, "stable_charges": [0, -1], "transition_levels": [{"charges": "0/-1", "above_valence_band_eV": 0.08, "below_conduction_band_eV": 1.31, "kind": "shallow acceptor"}], "formation_energy_with_fermi_level_at_valence_band_top_eV": {"0": 0.97, "-1": 1.05}, "formation_energy_with_fermi_level_in_mid_gap_eV": 0.35, "growth_for_these_energies": {"favours_the_defect": "most", "chemical_potentials_from_elements_at_0_K_eV": {"As": -0.19, "Se": -0.88}, "in_equilibrium_with": ["solid MoAs₂ from the Materials Project"]}}, "ground_state": {"method": "r²SCAN+rVV10", "program": "our DFT code", "energy_above_hull_meV_per_atom": 0, "magnetic_order": "none"}, "notes_on_the_results": {"notes": ["Aligned by the mean electrostatic potential, HSE06's valence-band top lies 0.22 eV below r²SCAN+rVV10's, and its conduction-band bottom 0.20 eV above r²SCAN+rVV10's, whose gap is 0.98 eV with the supercell's settings. Unless it is said below, a deep level stays put while those edges move, so its depth changes by that edge's shift.", "With r²SCAN+rVV10, VASP also relaxed the states that are stable or nearly so in a larger supercell, of 114 atoms whose images lie 14.4 Å apart, and corrected them likewise. That changed their energies by +0.03 eV at +1, +0.01 eV at 0 and −0.03 eV at −1. The results include those changes, while the structures and any other state's energy are the first cell's. Counting from the valence-band top, the first cell alone gave (0/−1) shallow, about 0.083 eV from the valence-band top by a hydrogen-like model.", "The level (0/−1) is shallow: no deeper state of its hole was found by a search that began in PBEsol, and a hydrogen-like model with a calculated band mass of 0.92 free-electron masses binds it by roughly 0.083 eV.", "At a charge of −1, it has 3 Mo at 2.56 Å, where Se had 3 Mo at 2.53 Å.", "With the Fermi level at the valence-band top, the formation energy is 1.18 eV at a charge of +1. By these runs that charge is never stable, and in a larger cell the defect may not keep it.", "With the Fermi level less than 0.34 eV below the conduction-band bottom its energy is below zero, so it would form until it had pushed the Fermi level back.", "The remaining notes are on the crystal's structure and ground state.", "At its size, the gap in r²SCAN+rVV10 is typically 20 to 40% too narrow, by our tests, and can be under half the real one."]}, "run_times": {"this_property": ["Our DFT code, r²SCAN single point, 2 runs (6 atoms): 9 s (98 k-points) and 13 s (363 k-points) on 4 vCPUs (Intel Xeon).", "Our DFT code, r²SCAN single point with band energies, 3 runs (6 atoms): from 6 s (243 k-points, bands at 4 k-points) to 12 s (98 k-points, bands at 18 k-points) on 4 vCPUs, summing to 26 s.", "Our DFT code, HSE06 single point with band energies (6 atoms, 128 k-points, bands at 3 k-points): 28 s on 16 vCPUs (AMD EPYC).", "Our DFT code, r²SCAN DFPT Γ-point phonons, permittivity and Born charges with their ground state (6 atoms, 300 k-points, 300-point k-mesh for the density and further k-points of its own for the field's response): 25 s on 16 vCPUs (AMD EPYC).", "pydefect, finite-size charge corrections, 11 runs: 2 s each on 4 vCPUs, summing to 22 s.", "Its runs, timed or not, include those on the perfect crystal, and any on an element, but not those behind its hull of competing phases."]}}